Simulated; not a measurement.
{"formula": "Sm2Ti2O5S2", "space_group": "I4/mmm", "property": "the gap in a hybrid that is tuned to an exact condition in this crystal", "method": {"name": "an optimally tuned hybrid, starting from the crystal as relaxed in r²SCAN", "program": "Our DFT code; Quantum ESPRESSO 7.5 and the patched development version 8.0dev_s227 for the tuning; Wannier90 4.0.3", "run_in": "an optimally tuned hybrid", "in_general": "It is a PBE-based variant of Wing et al.'s hybrid (arXiv:2012.03278). Exact exchange has a share 1/ε∞ at long range. At short range it is tuned until removing an electron from a valence Wannier function costs its level's depth. Elements beyond Ni bring spin–orbit coupling. On 16 simple solids' measured cells, ours missed measured gaps by 0.13 eV on average, 0.4 at worst, allowing for omitted zero-point motion. Quantum ESPRESSO gives the energies, Wannier90 the function, pydefect the images' term and our DFT code the bands. Our own scripts find the share and the function's level and spread, and take spin–orbit coupling and off-mesh edges from a simpler hybrid.", "caveats": ["With r²SCAN's permittivity in place of a hybrid's, this version's gaps lay 0.1 eV under the published method's on average in 16 solids, and 0.3 eV under at most.", "Our PAW files hold the 4f electrons of Sm in the core, as those of a trivalent ion, so its 4f moments and levels are left out unless a method treats that shell by name."]}, "notes": ["The crystal as relaxed in r²SCAN was calculated, with no atom moved, in a hybrid based on PBE whose share of exact exchange changes smoothly with the distance between electrons, from one value to another, and is half-way at 1.3 Å. That distance, set by a range parameter of 0.2 per bohr, is held fixed. Quantum ESPRESSO and Wannier90 tuned the share, and our DFT code gave the bands.", "The 4f electrons of Sm are held in the core, so this is the gap between the other bands, and any 4f level inside it is missed. The hybrid's stated error wasn't measured on such crystals.", "Our DFT code can't include spin–orbit coupling with that core."], "structure": {"cell": {"a": 3.816, "c": 23.136}, "sites": [["Sm", "4e", 0, 0, 0.3344], ["Ti", "4e", 0, 0, 0.0776], ["O", "2a", 0, 0, 0], ["O", "8g", 0, 0.5, 0.0972], ["S", "4e", 0, 0, 0.2038]], "relaxed_in": "r²SCAN", "starting_structure": "a measured one from the Crystallography Open Database"}, "values": {"band_gap_by_the_optimally_tuned_hybrid_in_eV": 2.49, "excess_of_the_least_direct_gap_over_the_band_gap_by_the_optimally_tuned_hybrid_in_eV": 0, "tuned_share_of_exact_exchange_at_short_range_in_%": 30.3, "spread_of_the_Wannier_function_that_it's_tuned_on_in_Å²": 2.37}, "notes_on_the_results": {"notes": ["At long range the share is 16.1%, the inverse of the electronic permittivity, which by perturbation theory in r²SCAN is 6.20, the mean of the principal values 6.18, 6.18 and 6.22.", "The share at short range was tuned on a Wannier function of the topmost isolated valence bands (21 per formula unit). Of the functions nearest to S, which make up 94% of the levels near the valence top, it had the highest mean level in a first trial. Its centre is at S, and its spread is 2.37 Å².", "In exact theory, taking an electron out of the highest filled level costs just that level's depth. A solid's bands are too spread out to show whether a hybrid obeys this, so it is asked of the function. In a cell of 55 atoms, with 0.34 eV added for the hole's periodic images, taking the electron out cost 0.09 eV more than the depth at a share of 26%, and 0.01 eV more than the depth at a share of 30%. A straight line through those gives the tuned share, 30.3%. An error of a tenth in the images' term would move that by 1.7 points.", "Band gap in the tuned hybrid, without spin–orbit coupling: 2.49 eV, direct, at Γ."]}, "run_times": {"this_calculation": ["Our DFT code, r²SCAN DFPT permittivity and Born charges with their ground state (11 atoms, 128 k-points, 512-point k-mesh for the field's response in a reduced basis): 4.6 min on 16 vCPUs (Intel Xeon).", "pydefect, image-charge correction: 2 s on 4 vCPUs (AMD EPYC).", "Our DFT code, PBE0 single point with band energies (11 atoms, 147 k-points, bands at 1 k-point): 64 s on 16 vCPUs (AMD EPYC).", "Our DFT code, range-separated hybrid single point (11 atoms, 147 k-points): 41 s on 16 vCPUs (AMD EPYC)."]}}